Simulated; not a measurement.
{"formula": "EuZrAs2", "space_group": "R-3m", "property": "orbital make-up of the electronic states", "method": {"name": "r²SCAN, with Löwdin's projections of the states", "program": "our DFT code", "known_error": "In our tests on 61 crystals, our DFT code and VASP agreed within 0.05 eV on a centre and 1 point on a share nine times in ten, but another choice of orbitals often changes a share by 10 to 60% of itself, and typically moves a centre by 0.1 eV, or by 0.3 for an early metal's d and 0.7 for a metal's p."}, "notes": ["Our DFT code projects the states on free atoms' orbitals, made orthogonal by Löwdin's method, and our own script averages over energy, so counts and shares are approximate.", "A shell's centre is the mean energy of the middle 80% of its filled states, over all its element's atoms, and its marks are the means around their 10% and 90% points. Its count includes its share of the bonds, so a formally empty shell has one too.", "Energies are from the Fermi level, and states are counted down to −12 eV, or −17 for Eu 5d, Zr 4d, As 4s and As 4p. A shell may have gaps between its marks, so its centre is a mean and needn't be a level. Weight in a distant band can pull a mark far out, and the centre too.", "Densities of states are of both spins, and are converged to about 5%, except beside narrow peaks and in dips. Those at the Fermi level are averaged over about 0.1 eV, so beside a steep edge they take in its tail.", "The rest of the states lies in shells that aren't named, such as most elements' outer s, or in no orbital, as between the atoms. Most metals' empty p shells aren't projected on, so their neighbours' counts and shares take in part of that weight.", "The d shell of Eu is wide enough to take in part of the neighbours' states, so its weight in the filled states and at the Fermi level can be too high.", "These states are calculated without spin–orbit coupling, which would split Eu 4f.", "The remaining notes are on the crystal's structure and ground state.", "r²SCAN can make the volume of a compound of divalent Eu 5% too small.", "r²SCAN can choose the wrong magnetic order in a metal."], "caution": "The crystal's structure or ground state is in some doubt; see the notes after the results.", "values": {"filled_shells": {"Eu 5d": {"electrons_per_atom": 1.8, "centre_eV": null, "lower_mark_eV": null, "upper_mark_eV": -1.0}, "Eu 4f": {"electrons_per_atom": 6.8, "centre_eV": -0.29, "lower_mark_eV": -0.5, "upper_mark_eV": -0.2}, "Zr 4d": {"electrons_per_atom": 2.8, "centre_eV": null, "lower_mark_eV": null, "upper_mark_eV": -1.0}, "As 4s": {"electrons_per_atom": 1.5, "centre_eV": -10.68, "lower_mark_eV": -11.2, "upper_mark_eV": -9.8}, "As 4p": {"electrons_per_atom": 3.8, "centre_eV": -2.67, "lower_mark_eV": -4.1, "upper_mark_eV": -1.4}}, "states_at_the_fermi_level_per_eV_per_atom": 0.45, "mean_states_per_eV_per_atom_in_ranges_from_the_fermi_level": {"−1.5 to 0 eV": 1.39, "−0.3 to 0 eV": 3.33, "0 to 0.3 eV": 0.26, "0 to 1.5 eV": 0.41}, "shares_at_the_fermi_level_percent": {"Eu 4f": 67, "Zr 4d": 14, "As 4p": 13, "Eu 5d": 5, "the rest": 1}, "states_at_the_fermi_level_per_eV_per_atom_of_its_element": {"Eu 5d": 0.098, "Eu 4f": 1.2, "Zr 4d": 0.24, "As 4s": 0.001, "As 4p": 0.11}}, "structure": {"cell": {"a": 4.007, "c": 20.434}, "sites": [["Eu", "3a", 0, 0, 0], ["Zr", "3b", 0, 0, 0.5], ["As", "6c", 0, 0, 0.2412]], "relaxed_in": "r²SCAN", "starting_structure": "a calculated one from the Alexandria database"}, "ground_state": {"method": "r²SCAN", "program": "our DFT code", "energy_above_hull_meV_per_atom": 0, "magnetic_order": "antiferromagnetic"}, "notes_on_the_results": {"notes": ["Part of Eu 5d lies far down, among the s bands, which pull its lower mark down to −10.7 eV, and can pull its centre too, which comes out at −3.57 eV, so neither is given as a value.", "Part of Zr 4d lies far down, among the s bands, which pull its lower mark down to −7.3 eV, and can pull its centre too, which comes out at −2.78 eV, so neither is given as a value.", "Within 1.5 eV of the Fermi level the density of states, per eV and atom and averaged over about 0.1 eV, is highest (7.05) at −0.30 eV. It stays above half of that from −0.38 to −0.18 eV. Within 1.5 eV of the Fermi level it is lowest (0.13) at −0.70 eV.", "The remaining notes are on the crystal's structure and ground state.", "r²SCAN puts europium's filled 4f states too high, which often closes a gap. In that functional the crystal's electrons nearly fill whole bands, so the real one may well be a semiconductor."]}, "run_times": {"this_property": ["Our DFT code, r²SCAN single point with density of states (8 atoms, 10×10×10 k-mesh, 19×19×19 k-mesh for the density of states, spin-polarised): 39 s on 16 vCPUs (AMD EPYC)."]}}